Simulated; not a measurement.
{"formula": "Mn2SiS4", "space_group": "Pnma", "property": "magnetocrystalline anisotropy and orbital moments", "method": {"name": "r²SCAN with spin–orbit coupling, in the projected form, by second variation, without the spins' canting", "program": "dft", "known_error": "On insulators with first-row d³ or high-spin d⁵ ions in our tests, it missed the measured anisotropy by up to 0.35 meV per magnetic atom. On eight of those in the DFT code, second variation missed by up to 0.13 meV, which was half of that crystal's measured value, and gave the wrong sign for one with a tiny anisotropy. r²SCAN has no unique form for spins that can tilt. On 60 random magnets with small cells, in the DFT code but with older PAW data and coarser k-meshes, the spin–orbit part in its multicollinear form, which we trust less, differed from the projected form's by a median of 21%, and had the other sign for 6."}, "notes": ["In the calculated order, spins are parallel out to 3.88 Å, and opposed in all of the Mn1–Mn2 pairs at 4.50 Å and in all at 4.57 Å. An element's sites are numbered as they come in the structure. The real crystal's pattern can be another.", "The anisotropy is for 0 K, and includes the dipolar energy. We haven't tested the orbital moments against measurements.", "The remaining notes are on the crystal's structure and ground state.", "r²SCAN can choose the wrong magnetic order, or give one to a crystal that really has none."], "caution": "Some of these results are doubtful; see the notes after them.", "structure": {"cell": {"a": 12.618, "b": 7.379, "c": 5.921}, "sites": [["Mn", "4a", 0, 0, 0], ["Mn", "4c", 0.2293, 0.25, 0.4904], ["Si", "4c", 0.4102, 0.25, 0.9074], ["S", "4c", 0.0663, 0.25, 0.7373], ["S", "4c", 0.4075, 0.25, 0.2629], ["S", "8d", 0.1669, 0.5225, 0.2538]], "relaxed_in": "r²SCAN", "starting_structure": "a measured one from the Crystallography Open Database"}, "values": {"anisotropy_constant_MJ_per_m3": 0.028, "anisotropy_energy_meV_per_magnetic_atom": 0.012, "easy_axis": "b", "hard_axis": "a", "direction_is_clear_of_the_known_error": false, "orbital_moments_μB": {"spins along b": {"Mn1": 0.005, "Mn2": 0.005}, "spins along c": {"Mn1": 0.005, "Mn2": 0.006}}}, "ground_state": {"method": "r²SCAN", "program": "dft", "energy_above_hull_meV_per_atom": 0, "magnetic_order": "antiferromagnetic"}, "notes_on_the_results": {"notes": ["Spin–orbit coupling is added to the collinear state by second variation. In r²SCAN the spin moments within atomic spheres are Mn1 ±4.34, Mn2 ±4.32, S1 ±0.03, S2 ±0.06 μB. Without spin–orbit coupling, and on a rough k-mesh, the gap is about 1.4 eV.", "The easiest direction comes out as b. Spins along c cost 0.0120 meV per magnetic atom more, and along a, the hardest, 0.0186. The barrier between the first two is K = 0.0278 MJ/m³. K is less than semilocal functionals usually miss by in an insulator, so which direction is easier isn't settled.", "In meV per magnetic atom, the energy along c less that along b is made of −0.0264 from spin–orbit coupling in second variation and +0.0383 from the dipolar fields between the atoms (without a sample's shape). Half the change in each element's spin–orbit energy is Mn −0.0194, Si −0.0005, S −0.0065. That splits what two elements cause together equally between them, and would add up to the first part if second order were exact.", "Orbital moments are means over a site's atoms, projected on orthogonalised (Löwdin) atomic orbitals, in second variation, and positive where parallel to the atom's spin.", "The dipolar part is summed over the spin density of the run without spin–orbit coupling. It leaves out each atom's field on itself, taking an atom to be all the points that lie nearest to it. With touching spheres as the atoms, it would be +0.0371 meV per magnetic atom, in place of +0.0383.", "In its projected form, r²SCAN sees the spin density only along the direction that is being tested, so a tilt of the spins away from that direction has no exchange field. Symmetry lets the spins cant when they lie along some of these directions. The projected form leaves out the energy of that canting, which can exceed the whole anisotropy, and reverse its sign. Second variation in the multicollinear form, which includes canting but can also give an ion a false anisotropy, above all one of spin ½, would make the whole energy along c less that along b +0.0042 meV per magnetic atom, in place of +0.0120.", "The finest k-mesh has 128 points, with a smearing of 0.05 eV. The directions are compared by their free energies at that smearing. The PAW data and the cutoff, of 528 eV, are the defaults of the DFT code.", "The remaining notes are on the crystal's structure and ground state.", "Without a U, the gap in r²SCAN of a compound with moments on an open d shell can be several times too narrow."]}, "run_times": {"this_property": ["r²SCAN single point (28 atoms, 16 k-points, spin-polarised): 23 s on 8 vCPUs (Intel Xeon).", "NumPy and SciPy, dipolar sum over the spin density: 26 s on 8 vCPUs (Intel Xeon).", "r²SCAN single point with force-theorem magnetic anisotropy, continued from the converged state, 3 runs (28 atoms, 16 k-points, spin-polarised): from 44 s to 5.0 min (128-point k-mesh for the non-self-consistent bands) on 8 vCPUs (Intel Xeon), summing to 7.8 min.", "Together these used 69 vCPU-minutes."]}}